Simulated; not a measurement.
{"formula": "AlP", "space_group": "F-43m", "property": "relaxed structure and ground state", "method": {"name": "SCAN", "program": "VASP 6.6.1", "in_general": "The crystal is relaxed with density functional theory in VASP, a plane-wave PAW code, using SCAN, a meta-GGA functional, with spin. DFT starts from a learned potential's guess (PET-MAD or PET-OMat) where that lies near the starting structure, and from the starting structure too where the guess goes far. A few collinear magnetic orders are tried wherever a moment survives, and the relaxation keeps the starting symmetry unless such an order lowers it. All this is at 0 K, for perfectly ordered crystals, without zero-point energy, spin–orbit coupling, a Hubbard U or long-range dispersion forces. VASP gives the energies, forces and stresses, and our own optimiser moves the atoms and the cell, with the stress corrected for the finite cutoff."}, "structure": {"cell": {"a": 5.469}, "sites": [["Al", "4a", 0, 0, 0], ["P", "4c", 0.25, 0.25, 0.25]], "relaxed_in": "SCAN", "starting_structure": "a measured one from the Crystallography Open Database", "before_relaxation": {"space_group": "F-43m", "cell": {"a": 5.451}, "sites": [["Al", "4a", 0, 0, 0], ["P", "4c", 0.25, 0.25, 0.25]]}}, "values": {"volume_Å3_per_atom": 20.44, "density_g_per_cm3": 2.35, "formation_energy_eV_per_atom": -0.752, "band_gap_eV": 1.92, "least_direct_gap_eV": 3.92, "magnetic_order": "none"}, "measured": ["Measured at an unlisted temperature: a = 5.451 Å (Wyckoff, Crystal Structures, volume 1, 1963; COD 9008831). That cell is probably in the old kX units, and so may be 0.2% too short. The relaxed volume is 1.0% larger."], "notes_on_the_results": {"notes": ["Relaxed AlP: space group F-43m, 2 atoms in the primitive cell, 20.44 Å³ per atom, 2.35 g/cm³", "Neighbours: Al has 4 P at 2.37 Å [AlP₄ tetrahedron]. P has 4 Al at 2.37 Å. The shortest Al–Al distance is 3.87 Å.", "Formation energy: −0.752 eV per atom, from fcc Al (space group Fm-3m) and black P (space group Cmce; measured enthalpies usually start from red P or else from white P, which lies higher).", "Magnetism: no moments survive from a start with parallel spins.", "Band gap (SCAN): 1.92 eV, indirect, from Γ to X. The least direct gap is 3.92 eV, at Γ."]}, "run_times": {"this_calculation": ["The learned potential PET-MAD, first guess at the structure, which DFT may not use (2 atoms): 13 s on 4 vCPUs (AMD EPYC).", "VASP, SCAN single point, 2 runs (2 atoms): 11 s (5×5×5 k-mesh, spin-polarised, light settings) and 31 s (8×8×8 k-mesh) on 16 vCPUs (AMD EPYC).", "The learned potential PET-OMat, finite-difference Hessian to precondition DFT's relaxation (2 atoms): 9 s on 4 vCPUs (AMD EPYC).", "VASP, SCAN relaxation (2 atoms, 5×5×5 k-mesh, 3 steps): 28 s on 16 vCPUs (Intel Xeon).", "VASP, SCAN single point with band energies (2 atoms, 6×6×6 k-mesh, bands at 128 k-points): 70 s on 16 vCPUs (Intel Xeon).", "Together these used 39 vCPU-minutes."]}}